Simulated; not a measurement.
{"formula": "Sc3Co4P4", "space_group": "Immm", "property": "relaxed structure and formation energy", "method": {"name": "r²SCAN", "program": "dft", "known_error": "On magnetic metals in our tests, it missed measured formation enthalpies by 0.08 eV per atom and volumes by 2% on average. Its competing phases and elements may have used one too. Put on one zero, their energies agreed within 0.13 meV per atom in nine of ten, but about one magnetic run in fifty ended in another state."}, "notes": ["A learned potential took the relaxation's first steps, and DFT finished it. No distortion of lower symmetry was looked for, except any that an order of spins or orbitals brings, so the crystal may be unstable against one.", "The hull is built from a list of measured and predicted phases of these elements, in the same method. Most of those were relaxed by a learned potential and then loosely by DFT, which in a few left the potential's cell as it was.", "In our tests the cohesive energies of 22 transition metals missed by 0.4 eV per atom on average, and a compound carries its elements' errors in proportion.", "The states at the Fermi level are averaged over about 0.1 eV.", "A label such as Sc1 counts that element's sites, in the structure's order.", "The formation energy is relative to hcp Sc (ferromagnetic in r²SCAN, unlike the real metal; the moments lower that metal by about 40 meV per Sc atom), ferromagnetic fcc Co (lower in r²SCAN than its usual form) and black P (measured enthalpies usually start from red P or else from white P, which lies higher).", "Our list of phases has no other structure of this formula, so none was compared.", "r²SCAN puts the magnetic metals Cr, Fe and Co too low in energy beside many of their compounds, so one that has been made can seem unstable, most of all where that element is among its competing phases. In our tests, the formation energies of CoSb, Co₂P, Zr₂Co, HfCo₂, FeGe, FeSi and Cr₃Si lay about 0.1 to 0.2 eV per atom above measured ones, but those of Pt's alloys with Cr or Fe (CrPt₃, FePt, FePt₃ and Fe₃Pt) lay about as far below."], "caution": "Some of these results are doubtful; see the notes after them.", "values": {"formation_energy_eV_per_atom": -1.066, "energy_above_hull_meV_per_atom": 34, "cohesive_energy_eV_per_atom": 5.11, "band_gap_eV": 0.0, "states_at_fermi_level_per_eV_per_atom": 0.37, "unenhanced_sommerfeld_coefficient_mJ_per_K2_per_mol_of_atoms": 0.87, "density_g_per_cm3": 5.71, "volume_Å3_per_atom": 13.08, "magnetic_order": "antiferromagnetic", "kind_of_order_is_decided_in_this_method": true, "net_moment_μB_per_formula_unit": 0.0, "dimensions_of_bonding": 3, "is_polar": false, "nearest_neighbours_Å": {"Co–P": 2.24, "Sc–P": 2.63}, "neighbours": {"Sc1": "6 P (4 at 2.63 and 2 at 2.67 Å), 8 Co at 3.11 Å and 6 Sc (4 at 3.53 and 2 at 3.69 Å) [ScP₆ octahedron]", "Sc2": "6 P (2 at 2.66 and 4 at 2.73 Å), 6 Co at 2.74 Å and 3 Sc (1 at 3.02 and 2 at 3.53 Å) [distorted ScP₆ trigonal prism; 2 more P at 3.40 Å]", "Co": "4 P (1 at 2.24 and 3 at 2.30 Å), 3 Co (1 at 2.55 and 2 at 2.64 Å) and 5 Sc (3 at 2.74 and 2 at 3.11 Å) [CoP₄ tetrahedron]", "P1": "2 Co at 2.24 Å (149° apart), 6 Sc (2 at 2.63 and 4 at 2.73 Å) and 1 P at 2.64 Å", "P2": "6 Co at 2.30 Å and 3 Sc (2 at 2.66 and 1 at 2.67 Å)"}, "lowest_mixture_of_other_formulas": [{"formula": "ScCoP", "space_group": "Pnma", "share_of_atoms": 0.409, "formation_energy_eV_per_atom": -1.15, "structure_is_from": "the Materials Project"}, {"formula": "ScCo5P3", "space_group": "Pnma", "share_of_atoms": 0.409, "formation_energy_eV_per_atom": -0.786, "structure_is_from": "the Materials Project"}, {"formula": "ScP", "space_group": "Fm-3m", "share_of_atoms": 0.182, "formation_energy_eV_per_atom": -1.693, "structure_is_from": "the Materials Project"}], "energy_above_that_mixture_meV_per_atom": 34}, "structure": {"cell": {"a": 3.693, "b": 6.39, "c": 12.19}, "sites": [["Sc", "2a", 0, 0, 0], ["Sc", "4j", 0.5, 0, 0.3761], ["Co", "8l", 0, 0.3004, 0.323], ["P", "4h", 0, 0.2067, 0.5], ["P", "4i", 0, 0, 0.2192]], "relaxed_in": "r²SCAN", "before_relaxation": {"source": "a calculated one from the Open Quantum Materials Database", "space_group": "Immm", "cell": {"a": 3.694, "b": 6.406, "c": 12.223}, "sites": [["Sc", "2a", 0, 0, 0], ["Sc", "4j", 0.5, 0, 0.3771], ["Co", "8l", 0, 0.3005, 0.3236], ["P", "4h", 0, 0.2039, 0.5], ["P", "4i", 0, 0, 0.2195]]}}, "notes_on_the_results": {"notes": ["Through its 6 P, Sc1 shares edges with 6 Sc and 8 Co, and corners with 12 Sc (Sc–P–Sc 136 to 145°) and 4 Co. Through its 6 P, Sc2 shares faces with 3 Sc, edges with 4 Sc and 6 Co, and corners with 6 Sc (Sc–P–Sc 136 to 145°) and 8 Co. Through its 4 P, Co shares edges with 5 Sc and 3 Co, and corners with 5 Sc and 10 Co (Co–P–Co 107 to 154°).", "The relaxed crystal is itself among the listed phases, one from OQMD.", "DFT often gives a metal weak moments that the real one lacks, so this one's may not be real."]}, "run_times": {"relaxation_and_ground_state": ["The learned potential PET-OMat, first guess at the structure, which DFT may not use (11 atoms): 7 s on 4 vCPUs (Intel Xeon).", "r²SCAN single point, 8 runs (11 atoms): from 12 s (288 k-points, light settings) to 56 s (288 k-points, spin-polarised, light settings) on 4 vCPUs (AMD EPYC), summing to 3.6 min.", "r²SCAN single point, 14 runs (spin-polarised): from 12 s (11 atoms, 288 k-points, light settings) to 48 s (22 atoms, 216 k-points, light settings) on 16 vCPUs (AMD EPYC), summing to 6.4 min.", "r²SCAN relaxation, 5 runs (spin-polarised): from 16 s (11 atoms, 240 k-points, 5 steps) to 43 s (22 atoms, 150 k-points, 5 steps) on 16 vCPUs (AMD EPYC), summing to 2.0 min.", "r²SCAN single point (11 atoms, 288 k-points, spin-polarised, light settings): 77 s on 16 vCPUs (AMD EPYC).", "r²SCAN single point with band energies (22 atoms, 324 k-points, bands at 167 k-points, spin-polarised): 94 s on 16 vCPUs (AMD EPYC).", "Together these used 3.2 vCPU-hours."]}}